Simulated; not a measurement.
{"material": "WSeTe on HfSe₂", "family": "stacked monolayers of transition-metal dichalcogenides", "design": {"first": "HfSe2", "second": "WSeTe"}, "what": "The band offsets of one monolayer on another. The barrier for an electron is the second sheet's conduction edge less the first's, and for a hole the first's valence edge less the second's. Where a sheet's two faces are of different elements, the one named last faces the other sheet. A polar sheet's free structure may be given either way up. No sheet's stability was tested. Structures are Cartesian, in Å.", "method": "Each free sheet is relaxed in r²SCAN+rVV10 within its structure type, after a rough relaxation in PBEsol. Its band edges against the vacuum are HSE06's, with r²SCAN's shift by spin–orbit coupling. A slightly strained common cell, relaxed in r²SCAN+rVV10, adds the dipole that joining makes. It stands for a twisted or incommensurate stack, on which the spacing and binding depend. The sheets' mixing of states and screening of each other are left out, as are excitons, and an alloy is one ordered cell. All is in VASP, without spin polarisation.", "check_against_measurements": {"summary": "Five measured barriers for electrons, all between dichalcogenides of Mo, W or Pt, were missed by 0.07 eV on average, and the difference between two that share a sheet by 0.13 eV, against 0.29 for predicting no change. Three are differences of excitons' energies that neglect their binding, so are probably too small (Baranowski 2017, Catanzaro 2023, Zhao 2024), one is converted from a valence offset (Li 2021, with Goryca 2019's gaps), and the only one from tunnelling spectra was missed by 0.26 eV (Zhang 2025). No polar sheet, no sheet of Zr, Hf or Pd, and no gap or binding energy was checked.", "properties": {"barrier for electrons": {"bar": "missed, with only five measured junctions and four independent changes, where it asks for six of each (their error in a change was 0.13 eV, against 0.29 for predicting none)", "least_change_taken_as_resolved": "0.3 eV"}}, "failed": {"barrier for holes": "an error in a change of 1.12 eV, against a bar of 0.35 and 1.07 for predicting no change, mostly through three doubtful measurements among nine"}}, "caution": "Some of these results are doubtful; see the notes after them.", "first": {"name": "HfSe2", "formula": "HfSe2", "structure_type": "octahedra, like CdI₂", "edges_against_the_facing_vacuum_eV": {"r2SCAN": {"valence": -5.887, "conduction": -4.928}, "HSE06": {"valence": -6.115, "conduction": -4.794}, "HSE06_with_spin_orbit_shift": {"valence": -5.924, "conduction": -4.792}}, "edges_in_this_cell's_zone": ["Γ", "M"], "gap_eV": 1.132, "least_direct_gap_eV": 2.052, "vacuum_rise_from_far_to_facing_side_eV": -0.0, "before_relaxing": {"symbols": ["Se", "Hf", "Se"], "cell": [[3.861, 0.0, 0.0], [-1.9305, 3.343724, 0.0], [0.0, 0.0, 17.046895]], "positions": [[-0.0, 2.229149, 7.0], [0.0, 0.0, 8.523448], [1.9305, 1.114575, 10.046895]]}, "relaxed": {"symbols": ["Se", "Hf", "Se"], "cell": [[3.752469, 0.0, 0.0], [-1.876235, 3.249734, 0.0], [0.0, 0.0, 17.114778]], "positions": [[-0.0, 2.166489, 7.0], [-0.0, 0.0, 8.557389], [1.876235, 1.083245, 10.114778]]}}, "second": {"name": "WSeTe", "formula": "WTeSe", "structure_type": "trigonal prisms, like MoS₂", "edges_against_the_facing_vacuum_eV": {"r2SCAN": {"valence": -4.731, "conduction": -3.255}, "HSE06": {"valence": -4.903, "conduction": -3.104}, "HSE06_with_spin_orbit_shift": {"valence": -4.648, "conduction": -3.154}}, "edges_in_this_cell's_zone": ["K", "K"], "gap_eV": 1.493, "least_direct_gap_eV": 1.493, "vacuum_rise_from_far_to_facing_side_eV": -0.772, "before_relaxing": {"symbols": ["Se", "W", "Te"], "cell": [[3.3667, 0.0, 0.0], [-1.68335, 2.915648, 0.0], [0.0, 0.0, 17.626594]], "positions": [[-0.0, 1.943765, 7.0], [0.0, 0.0, 8.681272], [-0.0, 1.943765, 10.626594]]}, "relaxed": {"symbols": ["Se", "W", "Te"], "cell": [[3.420132, 0.0, 0.0], [-1.710066, 2.961921, 0.0], [0.0, 0.0, 17.471381]], "positions": [[-0.0, 1.974614, 7.0], [-0.0, 0.0, 8.614194], [-0.0, 1.974614, 10.471381]]}}, "alignment": "type II or III, which this method doesn't settle. In the free sheets the conduction edge of HfSe₂ is 0.14 eV below the valence edge of WSeTe, and with the dipole it is 0.11 eV above", "barriers_from_first_into_second_eV": {"electron": 1.385, "hole": -1.023}, "stack": {"principal_strains": [[0.0169, 0.0169], [-0.0161, -0.0161]], "spacing_A": 3.688, "rigid_binding_meV_per_A2": 15.89, "rise_of_second_sheet_by_the_dipole_eV": -0.253, "before_relaxing": {"symbols": ["Se", "Hf", "Se", "Se", "Hf", "Se", "Se", "Hf", "Se", "Se", "Hf", "Se", "Se", "Hf", "Se", "Se", "Hf", "Se", "Se", "Hf", "Se", "Se", "W", "Te", "Se", "W", "Te", "Se", "W", "Te", "Se", "W", "Te", "Se", "W", "Te", "Se", "W", "Te", "Se", "W", "Te", "Se", "W", "Te", "Se", "W", "Te"], "cell": [[10.095616, 0.0, 0.0], [5.047807, 8.743059, 0.0], [0.0, 0.0, 24.015159]], "positions": [[10.095615, 5.828706, 7.0], [8.653384, 7.494051, 8.557389], [7.932269, 5.412369, 10.114778], [3.605576, 4.579698, 7.0], [12.258961, 6.245042, 8.557389], [11.537846, 4.163361, 10.114778], [7.211153, 3.330689, 7.0], [5.768923, 4.996034, 8.557389], [5.047807, 2.914352, 10.114778], [10.81673, 2.081681, 7.0], [9.3745, 3.747025, 8.557389], [8.653384, 1.665344, 10.114778], [4.326692, 0.832672, 7.0], [2.884461, 2.498017, 8.557389], [2.163346, 0.416335, 10.114778], [12.980076, 8.326723, 7.0], [6.490039, 1.249008, 8.557389], [10.81673, 7.910386, 10.114778], [6.490038, 7.077715, 7.0], [0.0, 0.0, 8.557389], [4.326692, 6.661378, 10.114778], [5.357808, 5.027255, 17.015159], [3.675205, 5.998706, 15.400965], [5.357808, 5.027255, 13.543778], [8.723013, 5.027255, 17.015159], [7.04041, 5.998706, 15.400965], [8.723013, 5.027255, 13.543778], [12.088218, 5.027255, 17.015159], [10.405615, 5.998706, 15.400965], [12.088218, 5.027255, 13.543778], [3.675205, 2.112902, 17.015159], [1.992602, 3.084353, 15.400965], [3.675205, 2.112902, 13.543778], [7.04041, 2.112902, 17.015159], [5.357808, 3.084353, 15.400965], [7.04041, 2.112902, 13.543778], [10.405616, 2.112902, 17.015159], [8.723013, 3.084353, 15.400965], [10.405616, 2.112902, 13.543778], [7.04041, 7.941608, 17.015159], [0.31, 0.17, 15.400965], [7.04041, 7.941608, 13.543778], [10.405615, 7.941608, 17.015159], [3.675205, 0.17, 15.400965], [10.405615, 7.941608, 13.543778], [13.77082, 7.941608, 17.015159], [7.04041, 0.17, 15.400965], [13.77082, 7.941608, 13.543778]]}, "relaxed": {"symbols": ["Se", "Hf", "Se", "Se", "Hf", "Se", "Se", "Hf", "Se", "Se", "Hf", "Se", "Se", "Hf", "Se", "Se", "Hf", "Se", "Se", "Hf", "Se", "Se", "W", "Te", "Se", "W", "Te", "Se", "W", "Te", "Se", "W", "Te", "Se", "W", "Te", "Se", "W", "Te", "Se", "W", "Te", "Se", "W", "Te", "Se", "W", "Te"], "cell": [[10.095616, 0.0, 0.0], [5.047807, 8.743059, 0.0], [0.0, 0.0, 24.273977]], "positions": [[10.095435, 5.828013, 7.001716], [8.652725, 7.493989, 8.530526], [7.928116, 5.415387, 10.063831], [3.60625, 4.579588, 7.000333], [12.260289, 6.245278, 8.530425], [11.534948, 4.159152, 10.065295], [7.211064, 3.329339, 7.000195], [5.769314, 4.99552, 8.530342], [5.049694, 2.914989, 10.071683], [10.816412, 2.080993, 7.0], [9.374793, 3.745775, 8.531312], [8.654446, 1.664641, 10.070129], [4.326278, 0.833807, 7.000598], [2.884096, 2.498296, 8.531143], [2.164004, 0.419653, 10.067504], [12.981696, 8.326932, 7.000372], [6.489802, 1.249334, 8.530947], [10.820507, 7.909564, 10.058278], [6.489685, 7.078394, 7.000366], [0.000106, 0.000187, 8.532396], [4.327004, 6.659433, 10.069177], [5.357806, 5.026942, 17.271944], [3.677093, 6.000076, 15.63755], [5.358715, 5.026525, 13.749963], [8.722828, 5.026384, 17.273256], [7.040363, 5.996875, 15.638283], [8.727341, 5.025535, 13.758867], [12.08935, 5.027203, 17.27297], [10.4066, 5.99841, 15.641985], [12.090722, 5.031928, 13.757174], [3.675026, 2.11352, 17.272169], [1.99286, 3.085017, 15.637012], [3.672963, 2.112011, 13.751647], [7.040075, 2.11351, 17.272011], [5.356857, 3.084595, 15.636317], [7.037714, 2.113346, 13.751384], [10.405917, 2.112797, 17.271658], [8.72316, 3.082841, 15.637215], [10.407334, 2.113547, 13.750387], [7.039602, 7.941255, 17.272504], [0.309811, 0.17025, 15.636226], [7.040036, 7.936721, 13.754761], [10.405294, 7.94232, 17.273977], [3.672884, 0.170782, 15.639505], [10.402089, 7.94177, 13.763928], [13.771127, 7.942122, 17.272113], [7.040144, 0.171568, 15.638891], [13.768345, 7.944239, 13.752829]]}}, "notes_on_the_results": {"warnings": ["Whatever its alignment is said to be, the junction has next to no gap, by HSE06's or r²SCAN's edges or at the k-points of the strained stack. Electrons can then cross between the sheets, which the stack's coarse k-mesh counts badly, so the dipole, the barriers and the type of alignment are unreliable."]}, "run_times": ["r²SCAN+rVV10 relaxation of a free sheet in VASP, on 9×9 k-points, 2 runs (3 atoms): 325 to 416 s each on 16 vCPUs (AMD EPYC, Intel Xeon).", "r²SCAN and HSE06 bands of a free sheet in VASP, on 12×12 k-points (3 atoms): 106 s on 16 vCPUs (Intel Xeon).", "r²SCAN bands of a free sheet with spin–orbit coupling in VASP, on 24×24 k-points (3 atoms): 241 s on 16 vCPUs (AMD EPYC).", "r²SCAN and HSE06 bands of a free sheet in VASP, on 18×18 k-points (3 atoms): 241 s on 16 vCPUs (Intel Xeon).", "r²SCAN bands of a free sheet with spin–orbit coupling in VASP, on 36×36 k-points (3 atoms): 333 s on 16 vCPUs (AMD EPYC).", "r²SCAN+rVV10 search for the stack's spacing in VASP, on 2×2 k-points (48 atoms): 1,428 s on 16 vCPUs (AMD EPYC).", "r²SCAN+rVV10 relaxation of the stack in VASP, on 2×2 k-points (48 atoms): 1,247 s on 16 vCPUs (Intel Xeon).", "r²SCAN+rVV10 energy and dipole of the stack in VASP, on 2×2 k-points (48 atoms): 651 s on 16 vCPUs (Intel Xeon).", "r²SCAN+rVV10 energy and dipole of the stack's lower sheet in VASP, on 2×2 k-points (21 atoms): 470 s on 16 vCPUs (Intel Xeon).", "r²SCAN+rVV10 energy and dipole of the stack's upper sheet in VASP, on 2×2 k-points (27 atoms): 346 s on 16 vCPUs (Intel Xeon)."]}